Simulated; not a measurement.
{"formula": "NaInBr2", "space_group": "Fd-3m", "property": "orbital make-up of the electronic states", "method": {"name": "r²SCAN+rVV10, with Löwdin's projections of the states", "program": "our DFT code", "known_error": "In our tests on 61 crystals, our DFT code and VASP agreed within 0.05 eV on a centre and 1 point on a share nine times in ten, but another choice of orbitals often changes a share by 10 to 60% of itself, and typically moves a centre by 0.1 eV, or by 0.3 for an early metal's d and 0.7 for a metal's p."}, "notes": ["Our DFT code projects the states on free atoms' orbitals, made orthogonal by Löwdin's method, and our own script averages over energy, so counts and shares are approximate.", "A shell's centre is the mean energy of the middle 80% of its filled states, over all its element's atoms, and its marks are the means around their 10% and 90% points. Its count includes its share of the bonds, so a formally empty shell has one too.", "Energies are from the valence-band top, and states are counted down to −17 eV. A shell may have gaps between its marks, so its centre is a mean and needn't be a level. Weight in a distant band can pull a mark far out, and the centre too.", "The shares of the highest filled and the lowest empty state are means over any states that are degenerate with them. Those within 0.3 eV can differ, since a flatter band nearby can outweigh that state.", "The rest of the states lies in shells that aren't named, such as most elements' outer s, or in no orbital, as between the atoms. Most metals' empty p shells aren't projected on, so their neighbours' counts and shares take in part of that weight.", "These states are calculated without spin–orbit coupling, which would split Br 4p and In 5p.", "The remaining notes are on the crystal's structure and ground state.", "The gap of a halide in r²SCAN+rVV10 is typically 25 to 35% too narrow, by our tests."], "caution": "The crystal's structure or ground state is in some doubt; see the notes after the results.", "structure": {"origin_choice": 2, "cell": {"a": 12.5}, "sites": [["Na", "16c", 0, 0, 0], ["In", "16d", 0.5, 0.5, 0.5], ["Br", "32e", 0.2388, 0.2388, 0.2388]], "relaxed_in": "r²SCAN+rVV10", "starting_structure": "a calculated one, made by putting other elements into a structure from the Materials Project or the Crystallography Open Database and relaxing it with the learned potential PET-OMat"}, "values": {"filled_shells": {"In 5s": {"electrons_per_atom": 1.9, "centre_eV": -2.34, "lower_mark_eV": -4.4, "upper_mark_eV": -0.2}, "In 5p": {"electrons_per_atom": 0.8, "centre_eV": null, "lower_mark_eV": null, "upper_mark_eV": -2.1}, "Br 4p": {"electrons_per_atom": 5.5, "centre_eV": -2.38, "lower_mark_eV": -3.7, "upper_mark_eV": -1.1}}, "shares_within_0.3_eV_of_the_valence_band_top_percent": {"Br 4p": 54, "In 5s": 44, "the rest": 2}, "shares_within_0.3_eV_of_the_conduction_band_bottom_percent": {"In 5p": 72, "Br 4p": 16, "In 5s": 1, "the rest": 11}, "shares_of_the_highest_filled_state_percent": {"Br 4p": 60, "In 5s": 38, "the rest": 2}, "shares_of_the_lowest_empty_state_percent": {"In 5p": 73, "Br 4p": 16, "the rest": 11}}, "ground_state": {"method": "r²SCAN+rVV10", "program": "our DFT code", "energy_above_hull_meV_per_atom": 56, "magnetic_order": "none"}, "notes_on_the_results": {"notes": ["Part of In 5p lies far down, among the s bands, which pull its lower mark down to −14.5 eV, and can pull its centre too, which comes out at −4.30 eV, so neither is given as a value.", "The remaining notes are on the crystal's structure and ground state.", "Another structure of this formula, one from Alexandria in space group R-3m, lies 6 meV per atom below the crystal."]}, "run_times": {"this_property": ["Our DFT code, r²SCAN+rVV10 single point with density of states (16 atoms, 4×4×4 k-mesh, 8×8×8 k-mesh for the density of states): 14 s on 16 vCPUs (AMD EPYC)."]}}